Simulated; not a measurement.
{"formula": "ZnAl2S4", "space_group": "I-4", "property": "electric field gradients and quadrupole couplings", "method": {"name": "r²SCAN", "program": "dft", "known_error": "In our tests on 74 crystals, 83 quadrupole couplings of various elements lay typically 10% from the measured ones, and within 25% four times in five, though small ones can be far off."}, "notes": ["The gradients are for atoms at rest. Vzz is the tensor's principal value of largest size. A coupling is the size of eQVzz/h, for the isotope's tabulated quadrupole moment Q (Stone, IAEA, INDC(NDS)-0833, 2021). A site's number counts its element's sites in the structure's order.", "The remaining notes are on the crystal's structure and ground state.", "The gap in r²SCAN is typically 20 to 30% too narrow, by our tests."], "structure": {"cell": {"a": 5.314, "c": 10.348}, "sites": [["Zn", "2a", 0, 0, 0], ["Al", "2b", 0, 0, 0.5], ["Al", "2c", 0, 0.5, 0.25], ["S", "8g", 0.2434, 0.2433, 0.6291]], "relaxed_in": "r²SCAN", "starting_structure": "a calculated one from the Open Quantum Materials Database"}, "values": {"sites": {"Zn": {"Vzz_1e21_V_per_m2": 1.14, "asymmetry": 0.0, "isotope": "67Zn", "quadrupole_coupling_size_MHz": 3.36, "highest_NQR_line_MHz": 1.01}, "Al1": {"Vzz_1e21_V_per_m2": -0.007, "asymmetry": 0.0, "Vzz_axis": "along c", "isotope": "27Al", "quadrupole_coupling_size_MHz": 0.025, "highest_NQR_line_MHz": 0.007}, "Al2": {"Vzz_1e21_V_per_m2": -0.26, "asymmetry": 0.0, "Vzz_axis": "along c", "isotope": "27Al", "quadrupole_coupling_size_MHz": 0.91, "highest_NQR_line_MHz": 0.273}, "S": {"Vzz_1e21_V_per_m2": -7.69, "asymmetry": 0.16, "isotope": "33S", "quadrupole_coupling_size_MHz": 12.9, "highest_NQR_line_MHz": 6.48}}}, "ground_state": {"method": "r²SCAN", "program": "dft", "energy_above_hull_meV_per_atom": 0, "magnetic_order": "none"}, "notes_on_the_results": {"notes": ["By Löwdin's projections, Al1's p orbital along the axis of Vzz holds 0.51 electrons, and the two across it 0.54 each on average; Al2's p orbital along the axis of Vzz holds 0.56 electrons, and the two across it 0.53 each on average. These counts move charge from anions to cations, so they compare only between sites with like neighbours, and to about 0.03 electron. In our tests an imbalance of under 0.2 electron followed the gradient poorly."]}, "run_times": {"this_property": ["r²SCAN single point with electric field gradients (7 atoms, 245 k-points): 8 s on 4 vCPUs (AMD EPYC).", "r²SCAN single point (7 atoms, 245 k-points): 9 s on 4 vCPUs (AMD EPYC).", "Together these used 68 vCPU-seconds."]}}